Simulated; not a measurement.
{"material": "amorphous Al₂SiO₅", "defect": "Ga in place of Al", "method": "These results are calculated by density functional theory, in the hybrid HSE06 unless a key names another functional. The film is modelled by 6 periodic cells, with no surface, which were chosen from 8 for a low energy, a wide gap and few dangling bonds. First the learned potential PET-MAD-S 1.6 quenched them from the melt at about 70 K/ps, with springs to keep hot anions from pairing. r²SCAN then aged each by keeping whichever of over 100 local disturbances lowered it, and r²SCAN+rVV10 relaxed it to zero stress. Plain r²SCAN then relaxed its atoms once more. Each site is a random Al atom of a cell. The film only relaxes about the defect, and isn't melted or annealed with it, so an impurity that was there during growth may be bonded otherwise. Our plane-wave PAW DFT code relaxed each charge at fixed volume and spin, first in r²SCAN (500 eV) from distorted starts and from the neighbouring charges' structures, and then in HSE06 (450 eV) from the best of those, at the k-point (¼, ¼, ¼), with Γ too for the band edges. Spin–orbit coupling and zero-point motion are left out. Charged cells have Kumagai and Oba's correction, and vertical levels that of Gake et al., both in our own code, with the film's dielectric constants from perturbation theory in r²SCAN, at Γ in one to three of its cells.", "known_error": "In our tests, mostly on vacancies, H and main-group guests in oxides and nitrides, a site's thermodynamic level in HSE06 moved by 0.05 eV in VASP at the same structures (root mean square), by 0.2 in a cell four times as large, and by 0.2 with 60% more starts, which moved a mean of six sites by 0.1. Most hardly moved, and a few by 1 eV or more. Those starts moved HSE06's vertical levels by 0.4 eV, and formation energies in both HSE06 and r²SCAN by 0.2, apart from two sites in Si₃N₄. Where we compared them, HSE06's gaps of such cells lay from about 1.5 eV under measured ones (SiO₂ and AlN) to about 1 over (Nb₂O₅), so whether a level near an edge is in a real film's gap isn't settled.", "check_against_measurements": "In HSE06, eleven vertical levels in amorphous oxides were 0.9 eV from measured absorption, photoemission and detrapping energies (root mean square), which misses our bar of 0.6, though an absorption also has the attraction that these leave out. The error in a change was 1.2 eV, against 2.1 for predicting none. HSE06's thermodynamic levels in two silicate glasses failed against redox potentials in melts: under 80% of pairs were in order, and changes were worse than predicting none. A melt compensates each charge and these cells don't, and the errors follow the defect's charge, by about 1 eV for each unit.", "warnings": ["Some of these results are doubtful; see the notes after them."], "definitions": "A level is the Fermi level at which two relaxed charges are equal in energy, whatever barrier lies between them. A vertical level keeps the atoms of its first charge, and has no attraction between electron and hole. Each method's edges are its own highest filled and lowest empty levels of the same cell with nothing added. They can be tail states, and they and the film's own traps can lie on the miscoordinated atoms that a fast quench leaves. U is the level at which a charge gains an electron less that at which it loses one. It is given only at sites where every carrier is on or beside the defect, and the spin on the Ga changes in both steps with no bond between anions made or broken, so its mean needn't be the difference of the mean levels. A carrier counts as spread if under about half of it lies in a sphere of 15 atoms' volume. So small a cell can't hold a shallow, hydrogen-like state. A state with no unpaired electron is spin-restricted. Each method has its own state of each charge, which is the lowest that it found, except that one with a spread carrier has to be 0.7 eV lower to count, and one with a carrier trapped elsewhere 0.5 eV. Charges that weren't tried can be lower, as the film itself can trap further carriers. A bond is any contact within 0.45 Å of the covalent radii's sum that no third atom bridges at over 80°. Formation energies have the Fermi level at the method's own valence edge, and exchange atoms with α-Ga and fcc Al. They leave out what the glass itself gained, where undoing the defect shows a gain. If the Ga held all the change, its formal valence would be the charge plus 3. An atom's spin or share is that in its Voronoi cell.", "charges_tried": ["+1", "0", "−1", "−2"], "site": "5 of 6", "place_angstrom": [2.68, 6.53, 0.57], "bonds_of_the_Al_that_was_there_in_r2scan": "O at 1.73, O at 1.77, O at 1.77, O at 1.83 Å", "the_host_cells_atoms_by_number_of_bonds_in_r2scan": {"Al": {"4": 16, "5": 10, "6": 2}, "O": {"2": 27, "3": 42, "4": 1}, "Si": {"4": 12, "5": 2}}, "structure_before_relaxing_made_from_the_r2scan_host": {"lattice_angstrom": [[11.009, -0.311, -0.228], [-0.307, 11.011, 0.206], [-0.23, 0.211, 10.823]], "positions_angstrom": {"Al1": [6.0, 6.7, 10.81], "Al2": [8.06, 6.81, 1.91], "Al3": [0.37, 4.8, 1.29], "Al4": [4.64, 6.06, 7.25], "Al5": [0.9, 2.07, 6.9], "Al6": [4.63, 9.27, 8.98], "Al7": [7.12, 8.75, 8.77], "Al8": [1.11, 8.43, 4.56], "Al9": [6.62, 0.71, 7.56], "Al10": [6.3, 3.85, 6.67], "Al11": [0.59, 6.85, 8.9], "Al12": [0.05, 7.91, 0.75], "Al13": [3.4, 9.08, 6.55], "Al14": [-0.31, 6.62, 5.74], "Al15": [4.84, 7.39, 2.57], "Al16": [1.22, 1.0, 9.64], "Al17": [4.71, 1.25, 10.15], "Al18": [0.21, 3.63, 4.38], "Al19": [6.1, 2.86, 4.04], "Al20": [9.0, 5.83, 9.9], "Al21": [4.12, 9.52, 1.2], "Al22": [1.09, 2.27, 1.63], "Al23": [0.47, 10.27, 6.88], "Al24": [3.29, 3.5, 5.77], "Al25": [4.14, 1.19, 2.29], "Al26": [9.71, 8.65, 3.17], "Al27": [2.98, 5.96, 4.7], "O28": [5.08, 4.39, 8.02], "O29": [6.64, 10.28, 4.28], "O30": [3.37, 5.22, 1.55], "O31": [9.57, 10.31, 3.63], "O32": [1.33, 3.64, 0.29], "O33": [3.64, 7.84, 1.3], "O34": [0.73, 3.86, 2.71], "O35": [11.27, 4.82, 8.83], "O36": [3.42, 10.2, 7.92], "O37": [9.53, 7.81, 12.54], "O38": [-0.74, 7.38, 10.05], "O39": [7.59, 7.9, 7.38], "O40": [7.44, 3.87, 5.0], "O41": [5.1, 1.23, 8.37], "O42": [0.92, 9.38, 3.14], "O43": [0.21, 7.14, 7.27], "O44": [4.15, 7.03, 4.07], "O45": [3.03, 1.08, 9.53], "O46": [4.92, 1.11, 3.83], "O47": [6.05, 10.01, 8.21], "O48": [10.23, 1.93, 3.92], "O49": [1.41, 6.71, 4.77], "O50": [5.23, 3.67, 2.74], "O51": [3.39, 5.31, 6.29], "O52": [10.36, 1.86, 0.96], "O53": [8.44, 0.55, 7.99], "O54": [6.32, 5.76, 6.58], "O55": [4.77, 2.99, 10.34], "O56": [8.71, 6.09, 5.76], "O57": [4.83, 5.66, 10.19], "O58": [2.82, 4.45, 9.2], "O59": [7.4, 10.8, 1.78], "O60": [1.57, 0.4, 7.8], "O61": [1.4, 3.33, 5.67], "O62": [1.69, 9.21, 6.05], "O63": [8.33, 5.56, 3.1], "O64": [8.27, 5.51, 8.35], "O65": [9.5, 4.51, 11.1], "O66": [4.2, 7.79, 7.51], "O67": [3.07, 4.32, 4.02], "O68": [7.25, 2.01, 3.01], "O69": [2.05, 7.24, 9.79], "O70": [1.07, 2.61, 8.75], "O71": [1.05, 0.82, 2.86], "O72": [1.0, 6.44, 1.28], "O73": [7.39, 2.65, 7.45], "O74": [6.27, 0.85, 5.9], "O75": [1.58, 0.84, 0.61], "O76": [9.24, 2.78, 9.27], "O77": [4.27, 9.83, 5.28], "O78": [5.08, 3.29, 5.51], "O79": [5.79, 8.08, 9.75], "O80": [0.28, 11.6, 5.72], "O81": [7.87, 8.38, 2.93], "O82": [10.21, 4.68, 4.69], "O83": [-0.73, 11.54, 9.81], "O84": [3.08, 2.0, 6.83], "O85": [10.14, 2.19, 6.81], "O86": [8.45, 9.37, 9.63], "O87": [7.81, 2.2, 0.4], "O88": [6.2, 6.7, 1.74], "O89": [7.98, 6.28, 0.12], "O90": [10.38, 7.8, 4.56], "O91": [9.98, 9.68, 7.44], "O92": [5.42, 9.14, 2.36], "O93": [0.95, 9.41, 0.73], "O94": [3.01, 2.53, 2.1], "O95": [3.02, 10.62, 2.09], "O96": [5.51, 1.0, 1.14], "O97": [4.38, 10.29, 10.47], "Si98": [3.69, 4.0, 2.53], "Si99": [7.77, 6.37, 7.09], "Si100": [7.14, 1.33, 1.6], "Si101": [8.93, 2.17, 7.82], "Si102": [6.91, 9.68, 2.84], "Si103": [8.55, 4.94, 4.53], "Si104": [4.4, 4.27, 9.52], "Si105": [9.3, 10.37, 8.72], "Si106": [1.29, 10.52, 1.91], "Si107": [3.41, 0.83, 7.93], "Si108": [1.3, 4.02, 9.49], "Si109": [9.34, 2.64, 0.05], "Si110": [5.34, 10.96, 4.97], "Si111": [10.85, 0.48, 3.82], "Ga112": [2.68, 6.53, 0.57]}}, "gap_in_hse06_ev": 5.68, "gap_in_r2scan_ev": 4.56, "levels": [{"charges": "+1/0", "above_valence_edge_in_hse06_ev": 0.04, "below_conduction_edge_in_hse06_ev": 5.64, "above_valence_edge_in_r2scan_ev": -0.24, "notes_on_hse06": ["Here the spin changes on the atoms beside the Ga, and hardly on the Ga itself."]}, {"charges": "0/−1", "above_valence_edge_in_hse06_ev": 5.04, "below_conduction_edge_in_hse06_ev": 0.64, "above_valence_edge_in_r2scan_ev": 4.13}, {"charges": "−1/−2", "above_valence_edge_in_hse06_ev": 4.34, "below_conduction_edge_in_hse06_ev": 1.34, "above_valence_edge_in_r2scan_ev": 3.52}, {"charges": "0/−2", "above_valence_edge_in_hse06_ev": 4.69, "below_conduction_edge_in_hse06_ev": 0.99, "above_valence_edge_in_r2scan_ev": 3.83}], "vertical_levels": [{"from_charge": "+1", "to_charge": "0", "above_valence_edge_in_hse06_ev": 1.51, "below_conduction_edge_in_hse06_ev": 4.17}, {"from_charge": "−1", "to_charge": "0", "above_valence_edge_in_hse06_ev": 2.79, "below_conduction_edge_in_hse06_ev": 2.9}, {"from_charge": "−1", "to_charge": "−2", "above_valence_edge_in_hse06_ev": 6.43, "below_conduction_edge_in_hse06_ev": -0.75, "notes_on_hse06": ["Here it lies within the conduction band."]}, {"from_charge": "−2", "to_charge": "−1", "above_valence_edge_in_hse06_ev": 2.19, "below_conduction_edge_in_hse06_ev": 3.5}], "u_by_charge_in_hse06_ev": {"−1": -0.7}, "gained_by_the_glass_itself_in_hse06_ev": 0.03, "gained_by_the_glass_itself_in_r2scan_ev": 0.04, "states_in_hse06": [{"charge": "+1", "unpaired_electrons": 1, "carriers": "on or beside the defect", "lowest_of_the_charges_tried_at_fermi_levels": "below 0.04 eV", "formation_energy_in_r2scan_ev": 3.26, "correction_included_in_hse06_ev": 0.36, "bonds_of_the_added_Ga": "O at 1.80, O at 1.81, O at 1.84, O at 1.95 Å", "atoms_with_most_spin": [{"atom": "O69", "spin": 0.91, "from_the_added_atom_angstrom": 1.9, "bonds": "Al at 1.89, Ga at 1.95 Å"}], "other_minima": [{"uncorrected_energy_over_this_in_hse06_ev": -0.4, "unpaired_electrons": 1, "carriers": "some trapped elsewhere in the film"}, {"uncorrected_energy_over_this_in_hse06_ev": -0.2, "unpaired_electrons": 1, "carriers": "some trapped elsewhere in the film"}], "unpaired_electrons_tried_in_either_method": [1], "starts": {"HSE06": 4, "r²SCAN": 11}, "largest_force_ev_per_angstrom": 0.041, "relaxed_positions_of_atoms_that_moved_over_0.15_angstrom": {"Al4": [4.64, 6.06, 7.46], "Al11": [0.35, 6.84, 8.82], "O28": [4.88, 4.1, 7.88], "O30": [3.53, 5.2, 1.51], "O54": [6.31, 5.68, 6.78], "O57": [5.03, 5.76, 9.61], "O58": [2.81, 4.68, 9.36]}}, {"charge": "0", "unpaired_electrons": 0, "lowest_of_the_charges_tried_at_fermi_levels": "above 0.04 eV and below 4.69 eV", "formation_energy_in_r2scan_ev": 3.02, "bonds_of_the_added_Ga": "O at 1.79, O at 1.84, O at 1.86, O at 1.89 Å", "unpaired_electrons_tried_in_either_method": [0], "starts": {"HSE06": 2, "r²SCAN": 10}, "largest_force_ev_per_angstrom": 0.01, "relaxed_positions_of_atoms_that_moved_over_0.15_angstrom": {"Al4": [4.63, 6.05, 7.49], "O28": [4.9, 4.04, 7.85], "O54": [6.29, 5.67, 6.77], "O57": [5.02, 5.72, 9.57], "O88": [6.13, 6.63, 1.6], "Si104": [4.42, 4.18, 9.38]}}, {"charge": "−1", "unpaired_electrons": 1, "carriers": "on or beside the defect", "formation_energy_in_r2scan_ev": 7.15, "correction_included_in_hse06_ev": 0.2, "bonds_of_the_added_Ga": "O at 1.84, O at 1.88, O at 2.01 Å", "atoms_with_most_spin": [{"atom": "Ga112", "spin": 0.53}, {"atom": "O69", "spin": 0.12, "from_the_added_atom_angstrom": 1.8, "bonds": "Al at 1.73, Ga at 1.84 Å"}], "unpaired_electrons_tried_in_either_method": [1], "starts": {"HSE06": 1, "r²SCAN": 17}, "largest_force_ev_per_angstrom": 0.028, "relaxed_positions_of_atoms_that_moved_over_0.15_angstrom": {"Al1": [5.9, 6.68, 10.65], "Al2": [7.9, 6.72, 1.85], "Al4": [4.65, 6.05, 7.52], "Al11": [0.31, 7.04, 8.78], "Al14": [-0.38, 6.57, 5.6], "Al15": [4.45, 6.93, 2.32], "Al19": [6.1, 2.55, 4.13], "Al25": [4.25, 1.35, 2.27], "Al26": [9.52, 8.57, 3.14], "O28": [4.94, 3.95, 7.83], "O29": [6.61, 10.09, 4.32], "O30": [3.71, 5.31, 1.83], "O33": [3.5, 7.92, 1.15], "O35": [11.41, 5.0, 8.89], "O37": [9.4, 7.75, 12.49], "O38": [-0.95, 7.41, 10.04], "O42": [1.32, 9.44, 3.25], "O43": [-0.19, 7.07, 7.17], "O46": [4.94, 0.93, 3.82], "O50": [5.14, 3.21, 2.76], "O54": [6.28, 5.65, 6.76], "O56": [8.53, 6.07, 5.64], "O57": [5.06, 5.69, 9.47], "O63": [8.16, 5.46, 3.02], "O64": [8.37, 5.4, 8.29], "O68": [7.31, 1.87, 3.05], "O69": [1.62, 7.96, 9.43], "O72": [0.94, 6.5, 1.14], "O77": [4.25, 9.74, 5.42], "O81": [7.75, 8.26, 2.93], "O88": [6.03, 6.63, 1.57], "O89": [7.85, 6.16, 0.07], "O90": [10.38, 7.73, 4.39], "O93": [0.73, 9.48, 0.89], "O95": [3.08, 10.78, 1.98], "Si102": [6.77, 9.55, 2.83], "Si104": [4.46, 4.14, 9.35], "Si110": [5.33, 10.81, 4.99], "Ga112": [2.57, 6.77, -0.02]}}, {"charge": "−2", "unpaired_electrons": 0, "carriers": "on or beside the defect", "lowest_of_the_charges_tried_at_fermi_levels": "above 4.69 eV", "formation_energy_in_r2scan_ev": 10.68, "correction_included_in_hse06_ev": 0.74, "bonds_of_the_added_Ga": "O at 1.93, O at 2.18 Å", "unpaired_electrons_tried_in_either_method": [0, 2], "starts": {"HSE06": 2, "r²SCAN": 29}, "largest_force_ev_per_angstrom": 0.024, "relaxed_positions_of_atoms_that_moved_over_0.15_angstrom": {"Al1": [5.94, 6.71, 10.64], "Al2": [7.9, 6.76, 1.85], "Al4": [4.64, 6.03, 7.53], "Al5": [0.89, 1.94, 6.81], "Al11": [0.3, 7.12, 8.68], "Al14": [-0.38, 6.53, 5.54], "Al15": [4.45, 6.92, 2.34], "Al19": [6.08, 2.56, 4.13], "Al23": [0.66, 9.81, 7.5], "Al25": [4.24, 1.35, 2.27], "Al26": [9.52, 8.59, 3.17], "O28": [4.95, 3.97, 7.84], "O30": [3.7, 5.32, 1.79], "O31": [9.69, 10.21, 3.65], "O33": [3.5, 7.94, 1.23], "O35": [11.53, 5.08, 8.8], "O37": [9.36, 7.83, 12.49], "O42": [1.3, 9.42, 3.23], "O43": [-0.4, 6.96, 7.15], "O46": [4.93, 0.94, 3.82], "O50": [5.12, 3.22, 2.76], "O54": [6.28, 5.66, 6.78], "O55": [4.95, 3.04, 10.39], "O56": [8.46, 6.06, 5.58], "O57": [5.08, 5.69, 9.5], "O63": [8.16, 5.45, 2.98], "O69": [1.19, 8.61, 8.66], "O77": [4.31, 9.72, 5.43], "O81": [7.74, 8.27, 2.97], "O82": [10.07, 4.62, 4.58], "O88": [6.04, 6.66, 1.56], "O90": [10.38, 7.7, 4.37], "O93": [0.77, 9.47, 0.86], "O95": [3.08, 10.79, 1.99], "Si103": [8.4, 4.88, 4.43], "Si104": [4.49, 4.13, 9.37], "Si111": [10.95, 0.41, 3.91], "Ga112": [2.61, 6.78, -0.02]}}], "notes_on_the_results": {"warnings": ["HSE06 often shares a hole between two O in silica, as at five of our six sites of Al there, where spin resonance finds it on one."]}}